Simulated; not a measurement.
{"formula": "CdAlSbTe", "space_group": "R3m", "property": "Seebeck coefficient against doping and temperature", "of": {"carriers": "electrons"}, "method": {"name": "Boltzmann equation at a constant relaxation time, on HSE06's bands with spin–orbit coupling, as our own script fitted them to its levels and r²SCAN's", "program": "The DFT code and BoltzTraP2 26.3.1"}, "notes": ["BoltzTraP2 interpolated the bands from 234 k-points that symmetry leaves distinct, and misses further points near the edges by about 1 meV.", "Each mass is that of one parabolic band with as many electrons and the same conductivity or Seebeck coefficient.", "The values without an axis are for grains of all orientations side by side.", "While one sign of carrier conducts, the coefficient depends on how the relaxation time changes with energy, and not on its length. The second set of values has scattering in proportion to the density of states, which in doped crystals missed measurements by more, nearly always falling short, and sometimes had the wrong sign.", "Doping only moves the Fermi level in the static crystal's bands, which is crude at 10²¹ per cm³. Phonon drag and polarons are left out, and whether the crystal can be so doped or so heated isn't calculated.", "The remaining notes are on the crystal's structure and ground state.", "The gap in r²SCAN+rVV10 is typically 20 to 30% too narrow, by our tests.", "With spin–orbit coupling a gap in r²SCAN+rVV10 is usually too narrow, so it needn't be nearer the real one than the gap without."], "caution": "Some of these results are doubtful; see the notes after them.", "structure": {"cell": {"a": 4.44, "c": 22.177}, "sites": [["Cd", "3a", 0, 0, 0], ["Al", "3a", 0, 0, 0.4946], ["Sb", "3a", 0, 0, 0.1249], ["Te", "3a", 0, 0, 0.614]], "relaxed_in": "r²SCAN+rVV10", "starting_structure": "a calculated one from the Materials Project"}, "values": {"net_doping_per_cm3": [1e+18, 1e+19, 1e+20, 1e+21], "seebeck_coefficient_microvolt_per_K": {"300 K": [-209, -74, -86, null], "600 K": [-334, -188, -148, null], "900 K": [-480, -309, -205, null]}, "seebeck_coefficient_with_scattering_by_density_of_states_microvolt_per_K": {"300 K": [-158, -29, 30, null], "600 K": [-242, -72, 33, null], "900 K": [-320, -136, -2, null]}, "seebeck_coefficient_by_axis_microvolt_per_K": {"a": {"300 K": [-211, -77, -88, null], "600 K": [-340, -194, -153, null], "900 K": [-489, -317, -210, null]}, "c": {"300 K": [-204, -66, -78, null], "600 K": [-318, -168, -131, null], "900 K": [-451, -281, -186, null]}}, "conductivity_over_relaxation_time_1e18_per_ohm_m_s": {"300 K": [0.25, 2.2, 13, null], "600 K": [0.21, 1.9, 13, null], "900 K": [0.16, 1.5, 11, null]}, "conductivity_over_relaxation_time_by_axis_1e18_per_ohm_m_s": {"a": {"300 K": [0.27, 2.4, 16, null], "600 K": [0.24, 2.1, 15, null], "900 K": [0.18, 1.7, 14, null]}, "c": {"300 K": [0.21, 1.6, 8.7, null], "600 K": [0.17, 1.4, 7.8, null], "900 K": [0.11, 1.0, 6.8, null]}}, "undoped_seebeck_coefficient_microvolt_per_K": {"900 K": -492}, "undoped_seebeck_coefficient_with_scattering_by_density_of_states_microvolt_per_K": {"900 K": -810}, "undoped_seebeck_coefficient_by_axis_microvolt_per_K": {"a": {"900 K": -489}, "c": {"900 K": -500}}, "undoped_conductivity_over_relaxation_time_1e18_per_ohm_m_s": {"900 K": 0.00026}, "undoped_conductivity_over_relaxation_time_by_axis_1e18_per_ohm_m_s": {"a": {"900 K": 0.0003}, "c": {"900 K": 0.00018}}, "undoped_carriers_of_each_sign_per_cm3": {"900 K": 1200000000000000.0}, "fermi_level_above_the_conduction_band_bottom_eV": {"300 K": [0.01, 0.14, 0.33, null], "600 K": [-0.05, 0.1, 0.29, null], "900 K": [-0.17, 0.02, 0.24, null]}, "conductivity_mass_in_electron_masses": {"300 K": [0.11, 0.13, 0.21, null], "600 K": [0.13, 0.15, 0.22, null], "900 K": [0.18, 0.19, 0.25, null]}, "seebeck_mass_in_electron_masses": {"300 K": [0.1, 0.12, 0.65, null], "600 K": [0.14, 0.2, 0.65, null], "900 K": [0.3, 0.37, 0.72, null]}, "highest_power_factor_over_relaxation_time_1e10_W_per_m_K2_s": {"300 K": 11, "600 K": 42, "900 K": 90}, "doping_at_that_power_factor_per_cm3": {"300 K": 2e+20, "600 K": 7e+20, "900 K": 8e+20}, "seebeck_coefficient_at_that_power_factor_microvolt_per_K": {"300 K": -67, "600 K": -83, "900 K": -115}, "with_a_coefficient_of_at_least_100_microvolt_per_K": {"highest_power_factor_over_relaxation_time_1e10_W_per_m_K2_s": {"300 K": 1.3, "600 K": 39}, "doping_at_that_power_factor_per_cm3": {"300 K": 3e+18, "600 K": 4e+20}, "seebeck_coefficient_at_that_power_factor_microvolt_per_K": {"300 K": -133, "600 K": -100}}, "gap_of_these_bands_eV": 1.52}, "ground_state": {"method": "r²SCAN+rVV10", "program": "dft", "energy_above_hull_meV_per_atom": 15, "magnetic_order": "none"}, "notes_on_the_results": {"notes": ["The bands are r²SCAN's, corrected by a fit to HSE06's own levels at 56 k-points. Near the edges the fit misses a point that is left out of it by about 1 meV, on average.", "The bands have a gap of 1.52 eV, against a gap of 1.29 eV in r²SCAN with spin–orbit coupling.", "Within 0.3 eV of their bottom, the conduction bands have minima at Γ (one valley) and at the zone-boundary point k = (0, 0.5, 1) (3 valleys, 0.27 eV higher). Here k is in the reciprocal axes of the conventional cell. Valleys with a barrier of under 15 meV between them count as one.", "The undoped values hang on the gap, and the coefficient above all on the assumption that electrons and holes have the same relaxation time. At 900 K they hold only for a perfect crystal, since a real one's defects can outnumber so few carriers. At 900 K the coefficient can be tens of μV/K off, since the sums count no state over 18 kT from the Fermi level. At 300 and 600 K the gap is too wide for the sums to give them.", "A null Seebeck coefficient at one doping is where the Fermi level would lie over 0.5 eV beyond the gap, which wasn't calculated.", "The highest power factor is sought among the dopings of 10¹⁷ to 10²¹ per cm³ that give the coefficient the carriers' own sign, and leave the Fermi level within 0.5 eV of the gap. At 600 and 900 K it is still rising at one of those limits. At 300 and 600 K its coefficient is under 100 μV/K in size, so the carriers' own conduction of heat would leave a poor thermoelectric."], "on_the_method": {"known_error": "In our only tests with gaps over 1 eV in r²SCAN, on three oxides and TiCoSb, whose gaps reach 2.2 eV, it fell short of all 14 measured coefficients, typically by a third."}}, "run_times": {"this_property": ["r²SCAN single point, 2 runs (4 atoms): 2 s (75 k-points) and 7 s (338 k-points) on 4 vCPUs.", "r²SCAN single point with band energies, 2 runs (4 atoms, 75 k-points): 3 s (bands at 3 k-points) and 6 s (bands at 68 k-points) on 4 vCPUs (AMD EPYC).", "r²SCAN+SOC single point with band energies, 3 runs (4 atoms, 75 k-points): from 9 s (bands at 18 k-points) to 16 s (bands at 8 k-points) on 4 vCPUs, summing to 38 s.", "r²SCAN+SOC single point with band energies, 2 runs (4 atoms, 75 k-points): 10 s (bands at 125 k-points) and 12 s (bands at 90 k-points) on 16 vCPUs (AMD EPYC).", "Gaussian-process model of a hybrid's correction to the bands, 3 runs: 1 s each on 4 vCPUs (Intel Xeon), summing to 3 s.", "HSE06+SOC single point with band energies, 2 runs (4 atoms, 49 k-points, light settings): 46 s (bands at 20 k-points) and 89 s (bands at 28 k-points) on 16 vCPUs (AMD EPYC).", "BoltzTraP2, band interpolation and Boltzmann transport (4 atoms, 14 bands, 234 irreducible k-points): 16 s on 4 vCPUs (Intel Xeon).", "BoltzTraP2, band interpolation and search for valleys (4 atoms, 14 bands, 234 irreducible k-points): 12 s on 4 vCPUs (Intel Xeon).", "Together these used 48 vCPU-minutes."]}}